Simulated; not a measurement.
{"formula": "Mn3CoIr12", "space_group": "P4/mmm", "property": "orbital make-up of the electronic states", "method": {"name": "r²SCAN, with Löwdin's projections of the states", "program": "our DFT code", "known_error": "In our tests on 61 crystals, our DFT code and VASP agreed within 0.05 eV on a centre and 1 point on a share nine times in ten, but another choice of orbitals often changes a share by 10 to 60% of itself, and typically moves a centre by 0.1 eV, or by 0.3 for an early metal's d and 0.7 for a metal's p."}, "notes": ["Our DFT code projects the states on free atoms' orbitals, made orthogonal by Löwdin's method, and our own script averages over energy, so counts and shares are approximate.", "A shell's centre is the mean energy of the middle 80% of its filled states, over all its element's atoms, and its marks are the means around their 10% and 90% points. Its count includes its share of the bonds, so a formally empty shell has one too.", "Energies are from the Fermi level, and states are counted down to −12 eV. A shell may have gaps between its marks, so its centre is a mean and needn't be a level. Weight in a distant band can pull a mark far out, and the centre too.", "Densities of states are of both spins, and are converged to about 5%, except beside narrow peaks and in dips. Those at the Fermi level are averaged over about 0.1 eV, so beside a steep edge they take in its tail.", "The rest of the states lies in shells that aren't named, such as most elements' outer s, or in no orbital, as between the atoms. Most metals' empty p shells aren't projected on, so their neighbours' counts and shares take in part of that weight.", "These states are calculated without spin–orbit coupling, which would split Ir 5d.", "The remaining notes are on the crystal's structure and ground state.", "r²SCAN puts the magnetic metals Cr, Fe and Co too low in energy beside many of their compounds, so one that has been made can seem unstable, most of all where that element is among its competing phases.", "r²SCAN can give a metal moments that are too large, or that the real one lacks, and can choose the wrong order."], "structure": {"cell": {"a": 3.808, "c": 15.265}, "sites": [["Mn", "1a", 0, 0, 0], ["Mn", "2g", 0, 0, 0.2522], ["Co", "1b", 0, 0, 0.5], ["Ir", "1c", 0.5, 0.5, 0], ["Ir", "1d", 0.5, 0.5, 0.5], ["Ir", "2h", 0.5, 0.5, 0.2509], ["Ir", "4i", 0, 0.5, 0.1257], ["Ir", "4i", 0, 0.5, 0.377]], "relaxed_in": "r²SCAN", "starting_structure": "a calculated one from the Alexandria database"}, "values": {"filled_shells": {"Mn 3d": {"electrons_per_atom": 5.6, "centre_eV": -2.9, "lower_mark_eV": -5.5, "upper_mark_eV": -0.8}, "Co 3d": {"electrons_per_atom": 7.6, "centre_eV": -2.68, "lower_mark_eV": -5.2, "upper_mark_eV": -0.6}, "Ir 5d": {"electrons_per_atom": 7.9, "centre_eV": -3.56, "lower_mark_eV": -6.3, "upper_mark_eV": -0.8}}, "states_at_the_fermi_level_per_eV_per_atom": 0.87, "mean_states_per_eV_per_atom_in_ranges_from_the_fermi_level": {"−1.5 to 0 eV": 1.11, "−0.3 to 0 eV": 0.98, "0 to 0.3 eV": 0.83, "0 to 1.5 eV": 0.77}, "shares_at_the_fermi_level_percent": {"Ir 5d": 75, "Mn 3d": 12, "Co 3d": 5, "the rest": 8}, "states_at_the_fermi_level_per_eV_per_atom_of_its_element": {"Mn 3d": 0.55, "Co 3d": 0.73, "Ir 5d": 0.87}}, "ground_state": {"method": "r²SCAN", "program": "our DFT code", "energy_above_hull_meV_per_atom": 30, "magnetic_order": "ferrimagnetic"}, "notes_on_the_results": {"notes": ["Within 1.5 eV of the Fermi level the density of states, per eV and atom and averaged over about 0.1 eV, is highest (1.27) at the lower end of that range. Within 1.5 eV of the Fermi level it is lowest (0.63) at the upper end of that range."]}, "run_times": {"this_property": ["Our DFT code, r²SCAN single point with density of states (16 atoms, 243 k-points, 1,445-point k-mesh for the density of states, spin-polarised): 94 s on 16 vCPUs (Intel Xeon)."]}}